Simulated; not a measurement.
{"formula": "CuCd2F8", "space_group": "C2/m", "property": "relaxed structure and formation energy", "method": {"name": "r²SCAN", "program": "dft", "known_error": "On oxides and halides in our tests, it missed measured formation enthalpies by 0.07 eV per atom and volumes by 1% on average. Its competing phases and elements may have used any of our builds. Put on one zero, their energies agreed within 0.13 meV per atom in nine of ten, but about one magnetic run in fifty ended in another state."}, "notes": ["A learned potential took the relaxation's first steps, and DFT finished it. No distortion of lower symmetry was looked for, except any that an order of spins or orbitals brings, so the crystal may be unstable against one.", "The hull is built from a list of measured and predicted phases of these elements, in the same method. Most of those were relaxed by a learned potential and then loosely by DFT, which in a few left the potential's cell as it was.", "In our tests the cohesive energies of 22 transition metals missed by 0.4 eV per atom on average, and a compound carries its elements' errors in proportion.", "A label such as F1 counts that element's sites, in the structure's order.", "The formation energy is relative to fcc Cu, hcp Cd and F₂ molecules.", "Our list of phases has no other structure of this formula, so none was compared.", "Its gap is called direct or indirect in the zone of the magnetic cell, which is twice as large as the crystal's primitive cell and folds its bands.", "r²SCAN can choose the wrong magnetic order, or give one to a crystal that really has none."], "caution": "Some of these results are doubtful; see the notes after them.", "values": {"formation_energy_eV_per_atom": -1.933, "energy_above_hull_meV_per_atom": 37, "cohesive_energy_eV_per_atom": 3.12, "band_gap_eV": 0.3, "gap_is_direct": true, "least_direct_gap_eV": 0.3, "density_g_per_cm3": 5.38, "volume_Å3_per_atom": 12.35, "magnetic_order": "antiferromagnetic", "kind_of_order_is_decided_in_this_method": true, "net_moment_μB_per_formula_unit": 0.0, "dimensions_of_bonding": 3, "is_polar": false, "nearest_neighbours_Å": {"Cu–F": 1.75, "Cd–F": 2.21}, "neighbours": {"Cu": "6 F (2 at 1.75 and 4 at 1.87 Å) [CuF₆ octahedron, angles 86 to 94°]", "Cd": "8 F at 2.21 to 2.44 Å [CdF₈ triangular dodecahedron]", "F1": "1 Cu at 1.75 Å and 1 Cd at 2.25 Å (Cu–F–Cd 157°)", "F2": "3 Cd (1 at 2.21 and 2 at 2.29 Å)", "F3": "1 Cu at 1.87 Å and 2 Cd at 2.30 and 2.44 Å"}, "shortest_distances_of_other_pairs_Å": {"Cu–Cd": 3.45, "Cd–Cd": 3.54}, "lowest_mixture_of_other_formulas": [{"formula": "CdF2", "space_group": "Fm-3m", "share_of_atoms": 0.545, "formation_energy_eV_per_atom": -2.495, "structure_is_from": "the Materials Project"}, {"formula": "CuF3", "space_group": "R-3c", "share_of_atoms": 0.364, "formation_energy_eV_per_atom": -1.662, "structure_is_from": "our own calculations"}, {"formula": "F2", "space_group": "C2/c", "share_of_atoms": 0.091, "formation_energy_eV_per_atom": -0.048, "structure_is_from": "the Materials Project"}], "energy_above_that_mixture_meV_per_atom": 37}, "structure": {"cell": {"a": 9.227, "b": 7.071, "c": 4.416, "beta": 109.48}, "sites": [["Cu", "2a", 0, 0, 0], ["Cd", "4i", 0.338, 0, 0.6453], ["F", "4i", 0.1175, 0, 0.7595], ["F", "4i", 0.4078, 0, 0.1945], ["F", "8j", 0.1327, 0.1804, 0.2611]], "relaxed_in": "r²SCAN", "before_relaxation": {"source": "a calculated one from the Alexandria database", "space_group": "C2/m", "cell": {"a": 9.412, "b": 7.219, "c": 4.494, "beta": 109.42}, "sites": [["Cu", "2a", 0, 0, 0], ["Cd", "4i", 0.3384, 0, 0.6476], ["F", "4i", 0.1175, 0, 0.7587], ["F", "4i", 0.4092, 0, 0.196], ["F", "8j", 0.1342, 0.1798, 0.2632]]}}, "notes_on_the_results": {"notes": ["Through its 6 F, Cu shares edges with 2 Cd, and corners with 6 Cd. Through its 8 F, Cd shares edges with 1 Cu and 4 Cd, and corners with 3 Cu and 2 Cd.", "The relaxed crystal is itself among the listed phases, one from Alexandria.", "Without a U, the gap in r²SCAN of a compound with moments on an open d shell can be several times too narrow."]}, "run_times": {"relaxation_and_ground_state": ["The learned potential PET-MAD, first guess at the structure, which DFT may not use (11 atoms): 8 s on 4 vCPUs (AMD EPYC).", "r²SCAN single point, 6 runs (11 atoms): from 14 s (147 k-points, light settings) to 21 s (144 k-points, spin-polarised, light settings) on 4 vCPUs (Intel Xeon), summing to 1.7 min.", "r²SCAN single point, 7 runs (spin-polarised): from 9 s (22 atoms, 72 k-points, light settings) to 19 s (22 atoms, 144 k-points) on 16 vCPUs (Intel Xeon), summing to 1.7 min.", "r²SCAN relaxation (11 atoms, 147 k-points, spin-polarised, 6 steps): 16 s on 16 vCPUs (Intel Xeon).", "r²SCAN single point with band energies, 3 runs (22 atoms, 144 k-points, spin-polarised): from 25 s (bands at 81 k-points) to 44 s (bands at 151 k-points) on 16 vCPUs (Intel Xeon), summing to 96 s.", "Together these used 65 vCPU-minutes."]}}